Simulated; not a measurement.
{"material": "amorphous Zn₄₈Ga₂₂Sn₁₈In₁₂ oxide", "family": "amorphous oxide semiconductors", "design": {"base": "Zn", "second": "Sn", "second_percent": 18, "third": "In", "third_percent": 12, "fourth": "Ga", "fourth_percent": 22}, "nominal_atomic_percent": {"Ga": 9.36, "In": 5.11, "O": 57.45, "Sn": 7.66, "Zn": 20.43}, "method": "One cell of this glass, which learned potentials quenched from the melt and DFT then relaxed. One cell's values scatter about the glass's. Springs kept the hot anions from pairing. So fast a quench leaves more disorder than a real glass has, and the composition may really crystallise or unmix. VASP then calculated the cells in r²SCAN+rVV10 at one k-point, without spin. A cell counts as relaxed if no force is over 0.15 eV/Å. A learned potential proposes how the ions follow a strain or a field, and directions in which it slides are pinned. That can leave one cell's modulus a fifth too high. The moduli are Voigt's averages, an upper bound. Neighbours are counted within 1.32 times the cation's usual distance to its three nearest anions, and their means are over the cations. The mean bond length averages each kind of bond's median. The formation energy is from the elements' crystals and molecules, whose runs had their own cutoff and k-meshes, with no correction. The electrons' responses are plain r²SCAN's. ε∞ is from our DFT code, by perturbation theory on a 3×3×3 mesh, with the cells as VASP had relaxed them. The ions' part of κ is VASP's, with Born charges from a finite field at one k-point. The spectrum is VASP's, of independent electrons on a 3×3×3 mesh, with the empty bands raised by HSE06's shift. Tauc's line is fitted where α is 30,000 to 200,000 per cm, and no gap is given where it ends well below the cells' lowest transitions. The index is at 633 nm, from our DFT code's ε∞, with that spectrum's dispersion.", "check_against_measurements": {"summary": "Against measurements on dense films and bulk glasses of oxides and oxynitrides, this method's mean error, and its root-mean-square error in a change, were: density 1% low and 5% (45 cases); Young's modulus 18% low and 21% (29 cases); index 1% high and 3% (34 cases); dielectric constant κ 3% low and 37% (76 cases); Tauc gap 13% low and 23% (31 cases, and 1 with no value). Over amorphous materials of all sorts, they were 1% high and 2% for 50 bond lengths, and 1% high and 13% for 53 coordination numbers. No formation energy or thermal conductivity was compared. Those cases had ε∞ from VASP's finite field at one k-point, so the index and κ with our DFT code's ε∞ haven't been compared with measurements.", "properties": {"density": {"bar": "met", "least_change_taken_as_resolved": "12%"}, "Young's modulus": {"bar": "missed, with an error in a change of 21% (23% among films), against a bar of 11% and 64% for predicting no change", "least_change_taken_as_resolved": "26%"}, "refractive index": {"bar": "missed, with an error in a change of 4.1% among films, against a bar of 3.5% and 19% for predicting no change", "least_change_taken_as_resolved": "7%"}, "dielectric constant κ": {"bar": "missed, with an error in a change of 37% (45% among films), against a bar of 15% and 90% for predicting no change", "least_change_taken_as_resolved": "57%"}, "mean bond length": {"bar": "missed, with an error in a change of 2.7% among films, against a bar of 2% and 22% for predicting no change", "least_change_taken_as_resolved": "4%"}, "mean coordination number": {"bar": "missed, with an error in a change of 13% (15% among films), against a bar of 10% and 69% for predicting no change", "least_change_taken_as_resolved": "17%"}}}, "atoms_in_the_cell": {"Ga": 9, "In": 5, "O": 57, "Sn": 8, "Zn": 20}, "density_g_per_cm3": 6.016, "youngs_modulus_gpa": 119.149, "mean_coordination": 4.881, "mean_bond_length_angstrom": 2.023, "formation_energy_ev_per_atom": -1.757, "static_dielectric_constant": 15.155, "refractive_index": 2.084, "bulk_modulus_gpa": 111.46, "shear_modulus_gpa": 45.07, "electronic_dielectric_constant": 4.134, "hse06_gap_between_levels_at_gamma_ev": 2.39, "failures": [], "structure_from_the_learned_potential": {"cubic_cell_side_angstrom": 10.67, "positions_angstrom": {"Ga": [[2.009, 4.042, 7.868], [1.057, 0.97, 1.283], [7.718, 4.103, 4.186], [9.442, 2.597, 1.795], [8.445, 0.31, 0.08], [5.076, 4.462, 7.55], [6.933, 1.691, 2.851], [0.549, 9.601, 9.366], [5.453, 7.621, 7.836]], "In": [[6.803, 6.833, 3.054], [7.752, 6.424, 6.319], [1.354, 2.81, 4.476], [1.733, 4.14, 1.755], [8.197, 5.279, 0.528]], "O": [[3.964, 0.326, 8.206], [3.707, 7.951, 8.207], [1.057, 4.073, 6.324], [6.142, 8.057, 6.196], [6.783, 6.866, 0.921], [9.027, 7.814, 7.392], [0.829, 9.874, 7.539], [7.027, 0.596, 9.515], [10.03, 1.36, 0.351], [8.947, 5.177, 7.764], [1.204, 6.069, 1.621], [7.945, 9.578, 1.274], [2.161, 0.967, 5.208], [4.736, 9.264, 0.369], [4.798, 5.907, 2.623], [3.463, 5.893, 0.285], [9.13, 5.065, 5.143], [9.757, 7.503, 2.237], [5.816, 2.899, 8.212], [0.525, 2.399, 2.538], [6.493, 5.537, 4.781], [3.461, 6.1, 4.966], [7.76, 2.879, 5.852], [2.61, 0.523, 2.33], [1.733, 10.517, 10.47], [9.21, 6.761, 10.115], [6.106, 3.298, 3.45], [3.467, 4.975, 8.244], [5.487, 0.677, 2.616], [3.008, 9.182, 5.371], [6.147, 5.917, 7.767], [0.99, 6.926, 6.84], [8.121, 8.085, 4.314], [7.95, 0.06, 3.725], [8.302, 10.275, 6.326], [2.71, 8.518, 2.729], [10.393, 1.976, 5.679], [5.603, 0.411, 5.653], [4.637, 3.579, 5.954], [0.766, 4.837, 9.066], [0.232, 10.26, 2.316], [0.037, 9.277, 4.611], [0.965, 7.755, 9.565], [6.49, 4.266, 10.632], [6.565, 8.653, 8.939], [5.646, 8.629, 3.519], [9.829, 3.975, 0.6], [3.219, 3.364, 3.158], [8.258, 5.21, 2.648], [1.724, 2.626, 0.257], [0.932, 4.785, 3.81], [9.376, 9.769, 9.588], [9.544, 2.449, 8.297], [8.587, 2.533, 3.402], [7.636, 1.899, 1.049], [4.443, 1.951, 0.167], [1.683, 2.252, 8.333]], "Sn": [[1.781, 9.998, 3.861], [10.324, 6.526, 8.364], [6.766, 9.563, 5.038], [0.093, 2.961, 9.73], [6.226, 2.372, 10.094], [9.543, 3.632, 6.636], [9.295, 9.248, 3.019], [4.636, 4.587, 4.188]], "Zn": [[2.914, 6.626, 9.343], [8.722, 1.199, 5.174], [0.963, 1.046, 6.913], [10.014, 9.054, 6.334], [7.981, 9.742, 8.124], [5.256, 5.594, 0.632], [0.106, 7.229, 0.636], [2.246, 8.417, 7.011], [1.585, 5.799, 5.375], [4.072, 1.858, 2.138], [5.901, 9.661, 1.807], [5.137, 10.035, 9.349], [3.794, 0.152, 6.297], [6.026, 2.118, 6.406], [4.029, 7.836, 4.326], [2.999, 6.786, 1.928], [10.078, 5.851, 3.28], [3.043, 1.389, 9.55], [7.738, 8.142, 10.464], [3.085, 9.644, 1.103]]}}, "structure_relaxed_by_dft": {"cubic_cell_side_angstrom": 10.646, "positions_angstrom": {"Ga": [[2.026, 4.03, 7.837], [1.059, 0.99, 1.285], [7.712, 4.098, 4.166], [9.427, 2.622, 1.778], [8.43, 0.308, 0.086], [5.083, 4.444, 7.539], [6.92, 1.676, 2.842], [0.555, 9.587, 9.344], [5.437, 7.591, 7.84]], "In": [[6.807, 6.825, 3.034], [7.742, 6.426, 6.286], [1.363, 2.819, 4.442], [1.802, 4.181, 1.69], [8.151, 5.273, 0.492]], "O": [[3.942, 0.31, 8.177], [3.69, 7.899, 8.257], [1.056, 4.065, 6.303], [6.069, 8.042, 6.172], [6.734, 6.846, 0.904], [8.993, 7.799, 7.376], [0.835, 9.855, 7.517], [7.011, 0.58, 9.486], [10.012, 1.369, 0.336], [8.93, 5.159, 7.743], [1.145, 6.088, 1.655], [7.917, 9.558, 1.278], [2.17, 0.974, 5.179], [4.707, 9.194, 0.357], [4.779, 5.91, 2.632], [3.363, 5.733, 0.354], [9.131, 5.065, 5.118], [9.68, 7.496, 2.218], [5.829, 2.876, 8.188], [0.536, 2.435, 2.51], [6.484, 5.528, 4.763], [3.465, 6.082, 4.99], [7.751, 2.882, 5.828], [2.61, 0.525, 2.33], [1.736, 10.503, 10.448], [9.179, 6.755, 10.083], [6.088, 3.286, 3.438], [3.481, 4.952, 8.263], [5.47, 0.655, 2.605], [3.001, 9.156, 5.378], [6.163, 5.898, 7.747], [0.976, 6.933, 6.828], [8.111, 8.051, 4.338], [7.929, 0.055, 3.715], [8.283, 10.251, 6.309], [2.71, 8.506, 2.74], [10.38, 1.973, 5.646], [5.589, 0.413, 5.63], [4.617, 3.558, 5.945], [0.778, 4.841, 9.036], [0.225, 10.251, 2.313], [0.047, 9.252, 4.599], [0.973, 7.735, 9.552], [6.444, 4.25, 10.607], [6.558, 8.635, 8.917], [5.646, 8.608, 3.507], [9.787, 3.984, 0.556], [3.227, 3.369, 3.135], [8.245, 5.188, 2.616], [1.732, 2.633, 0.24], [0.969, 4.793, 3.798], [9.359, 9.742, 9.568], [9.513, 2.445, 8.271], [8.578, 2.523, 3.391], [7.613, 1.899, 1.036], [4.428, 1.933, 0.165], [1.673, 2.238, 8.308]], "Sn": [[1.79, 9.979, 3.86], [10.291, 6.516, 8.347], [6.747, 9.537, 5.033], [0.097, 2.963, 9.693], [6.21, 2.355, 10.07], [9.534, 3.626, 6.606], [9.276, 9.235, 3.024], [4.627, 4.574, 4.186]], "Zn": [[2.868, 6.568, 9.386], [8.715, 1.188, 5.158], [0.967, 1.044, 6.884], [10.008, 9.021, 6.325], [7.959, 9.756, 8.111], [5.202, 5.56, 0.66], [0.083, 7.244, 0.633], [2.268, 8.397, 7.035], [1.573, 5.812, 5.36], [4.072, 1.856, 2.147], [5.877, 9.621, 1.784], [5.113, 9.995, 9.319], [3.779, 0.167, 6.27], [6.029, 2.102, 6.387], [4.06, 7.815, 4.371], [2.972, 6.777, 1.974], [10.083, 5.83, 3.232], [3.031, 1.381, 9.527], [7.715, 8.132, 10.442], [3.068, 9.624, 1.096]]}}, "run_times": ["r²SCAN response to a field in our DFT code, 4 runs (96 to 99 atoms): 27 to 30 s each on one H100."]}